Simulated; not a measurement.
{"formula": "LaCuF5", "space_group": "C2/c", "property": "electric field gradients and quadrupole couplings", "method": {"name": "r²SCAN+U (U = 3 eV on Cu)", "program": "dft", "known_error": "In our tests on 74 crystals, none a known magnet or with a U, 83 quadrupole couplings lay typically 10% from the measured ones, but small ones can be far off, and in four salts with nearly degenerate d orbitals Fe's Mössbauer splittings were mostly 1.6 to 3 times too large."}, "notes": ["The gradients are for atoms at rest. Vzz is the tensor's principal value of largest size. A coupling is the size of eQVzz/h, for the isotope's tabulated quadrupole moment Q (Stone, IAEA, INDC(NDS)-0833, 2021). A site's number counts its element's sites in the structure's order.", "The gradients are those of the magnetic state, whose order, uneven filling of the orbitals or slight distortion can give a site a gradient or an asymmetry that the structure's symmetry forbids. Where it makes a site's atoms differ, the largest is given. An NQR line leaves out the hyperfine field of that order, which would split it.", "The remaining notes are on the crystal's structure and ground state.", "In our tests on five chlorides and bromides, the gap in r²SCAN with a U was up to 1.5 eV too narrow. We have tested no fluoride, whose gap may be several eV too narrow.", "r²SCAN+U can choose the wrong magnetic order, or give one to a crystal that really has none."], "caution": "Some of these results are doubtful; see the notes after them.", "values": {"sites": {"La": {"Vzz_1e21_V_per_m2": -2.71, "asymmetry": 0.26, "isotope": "139La", "quadrupole_coupling_size_MHz": 13.5, "highest_NQR_line_MHz": 2.87}, "Cu": {"Vzz_1e21_V_per_m2": 24.7, "asymmetry": 0.5, "Vzz_axis": "towards a neighbouring F", "isotope": "63Cu", "quadrupole_coupling_size_MHz": 131, "highest_NQR_line_MHz": 68.3}, "F1": {"Vzz_1e21_V_per_m2": 7.0, "asymmetry": 0.83}, "F2": {"Vzz_1e21_V_per_m2": -3.02, "asymmetry": 0.89}, "F3": {"Vzz_1e21_V_per_m2": 9.72, "asymmetry": 0.05}}}, "structure": {"cell": {"a": 9.185, "b": 6.924, "c": 7.85, "beta": 115.01}, "sites": [["La", "4e", 0, 0.4411, 0.25], ["Cu", "4a", 0, 0, 0], ["F", "4e", 0, 0.0927, 0.25], ["F", "8f", 0.0156, 0.311, 0.9692], ["F", "8f", 0.2231, 0.0278, 0.6159]], "relaxed_in": "r²SCAN+U (U = 3 eV on Cu)", "starting_structure": "a calculated one from the Alexandria database"}, "ground_state": {"method": "r²SCAN+U", "program": "dft", "energy_above_hull_meV_per_atom": 101, "magnetic_order": "antiferromagnetic"}, "notes_on_the_results": {"notes": ["By Löwdin's projections, Cu's d orbitals hold 9.13 electrons, and dxy + dx²−y² − (dxz + dyz)/2 − dz² is +0.78, with z along the axis of Vzz. These counts move charge from anions to cations, so they compare only between sites with like neighbours, and to about 0.03 electron. A positive imbalance makes Vzz more positive, but uneven p orbitals, which aren't counted, often outweigh it.", "Where the asymmetry is near 1, Vzz's sign and axis say little.", "The remaining notes are on the crystal's structure and ground state.", "The electrons with a U may settle in several states, and this is the lowest that a search found in this cell."]}, "run_times": {"this_property": ["r²SCAN+U single point with electric field gradients (14 atoms, 192 k-points, spin-polarised): 44 s on 16 vCPUs (AMD EPYC).", "r²SCAN+U single point (14 atoms, 192 k-points, spin-polarised): 41 s on 16 vCPUs (AMD EPYC).", "Together these used 23 vCPU-minutes."]}}